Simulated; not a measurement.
{"property": "capture of carriers at a defect's level", "host": "Hf₀.₅Zr₀.₅O₂ in hafnia's polar orthorhombic form, with Hf and Zr in alternate (001) planes", "formula": "HfZrO4", "space_group": "Pc", "defect": "C on a site of O", "symbol": "C_O", "level": "(+1/0)", "series": ["Capture at the levels of C_O in Hf₀.₅Zr₀.₅O₂ in hafnia's polar orthorhombic form, with Hf and Zr in alternate (001) planes", "Capture at the (+1/0) level of C_O in Hf₀.₅Zr₀.₅O₂ in hafnia's polar orthorhombic form, with Hf and Zr in alternate (001) planes, alone and with a neighbouring defect", "Capture at the (+1/0) level of defects on a site of O in Hf₀.₅Zr₀.₅O₂ in hafnia's polar orthorhombic form, with Hf and Zr in alternate (001) planes", "Capture at the (+1/0) level of C on an anion's site, in several hosts"], "method": "Every value is calculated by DFT, and not measured, in our plane-wave PAW DFT code. Each is under its method's name: the screened hybrid HSE06; DD-r²SCAN, which is r²SCAN with a share of 1/ε∞ = 0.205 of unscreened exact exchange; the middle-range hybrid HISS; or plain r²SCAN, whose gap is too narrow. The cell has 144 sites, on r²SCAN's lattice, with one mean-value k-point and smooth cutoffs centred on 510 eV (HSE06 and HISS) and 540 eV (DD-r²SCAN and r²SCAN). Each charge's start came from a search of many sites, shapes and spins in r²SCAN and HSE06, on an earlier build. HSE06 relaxed those starts. To find two states that a downhill path joins, one charge's structure is then given the other charge and relaxed. Each method relaxed both states at those spins, and followed each along the line through the minima, with closed shells kept unpolarised. Lower electronic states were searched for at both minima's structures, and not at the other points. The points take a looser SCF tolerance than the default, which moved a test's energy by under 0.2 meV. Where the carrier leaves its orbital on the defect, the difference of the two curves is extended as a straight line. Levels have Kumagai and Oba's correction (Phys. Rev. B 89, 195205), and count from that method's own band edges. The ions beyond the cell are added, as a second vibration that a point charge displaces, to the relaxation energies, Huang–Rhys factors, light, barriers and cross-sections. Cross-sections follow Alkauskas, Yan and Van de Walle (Phys. Rev. B 90, 075202), on each method's anharmonic curves. All take HSE06's electron–phonon coupling with the bands within 26 meV of the edge, uncorrected for the cell's charge, and a point charge's Sommerfeld factor at HSE06's harmonic mean mass. That analysis is by our own code. There is no spin–orbit coupling, dispersion term, vibrational entropy or narrowing of the gap by vibrations.", "lab_check": {"result": "This kind missed most of the marks that were set before it was compared with measurements. Only its levels passed. The figures are HSE06's, mostly for Si, Ge and GaN, and no gate oxide or silicon nitride was checked.", "levels": "Passed in HSE06 and DD-r²SCAN, and missed in the other two. 55 of 57 were found, and missed by 0.13 eV on average (10% of the gap), and by up to 0.67. DD-r²SCAN's missed by 0.13, HISS's by 0.18 and r²SCAN's by 0.28. Differences within a host missed by 0.14 eV, which is 90% of their mean size, though those over 0.2 eV had the right sign in 93% of pairs. The only three in oxides (Ga₂O₃ and ZnO) were all about 0.4 eV too shallow (34 to 71% of their depth). HSE06's gaps of GaN and AlN are 8% too narrow, and the other hybrids' 5 to 16% too wide. Oxides' gaps may be further off.", "relaxation_energies": "Missed. 20 were too large by 0.17 eV on average (53% of the measured mean), as an offset and not a factor, and the other hybrids' were larger still. In GaN about 0.07 eV of that comes from how the measured ones are defined. Changes within a host were good to 28%, and those over 0.1 eV had the right sign in 96% of pairs. Ten phonon energies were 37% too low, largely as they leave out the ions beyond the cell.", "light": "Missed. All 16 energies were too low, by 0.45 eV on average (17%; DD-r²SCAN's missed by 12% and HISS's by 11%) and by up to 1.3 in ZnO, though changes over 0.2 eV within a host all had the right sign. Ten widths in GaN were within 11% on average, but their order was unreliable.", "cross_sections": "Missed badly. 30 of 44 got a value. The 16 that release under three times their relaxation energy were off by a median factor of 10, and by up to 10⁵. The other 14 were off by a median factor of about 6,000, and by up to 10¹⁰ or more, nearly all too low, as were all 7 at attractive centres.", "barriers": "Missed. The cross-sections' own had a value for only 11, which missed by 0.02 eV on average, or as much as their size. Of the 16 classical barriers on the curves, 8 were under 0.1 eV, and the rest were 0.12 to 2.3 eV. So a high barrier or a small cross-section here doesn't show that the real capture is slow."}, "known_error": "A random sample, of 69 levels of 25 defects, was repeated in HSE06 in a cell about twice as large, at one k-point. In gaps over 2 eV the levels moved by 0.3% of the gap on average, the relaxation energies by 1.5% of their mean and the barriers by 5% of theirs. In narrower gaps those were 1.3%, 7% and 27%, the last mostly in a few cases. Cross-sections typically moved under twofold, but at worst by over 10⁵ (in Ge). By the later, fuller set of those repeats, about one in nine distances between the minima, and one in seven Huang–Rhys factors, moved by 10% or more. Searching 26 crossings in all coordinates changed their barriers by about 20% of their mean, and lowered 5 by over 0.1 eV. In a small cell, VASP's HSE06 repeated 172 sums of the two relaxation energies to 0.3% of their mean in the wider gaps, and to 0.5% in the narrower. In one more it ended in another electronic state, and was 55% higher. A barrier that rests on an extended curve is rough. Searching 61 defects again, with three times the random moves, found a lower state at 7 of their 183 stable charges (4%).", "definitions": "Q is the mass-weighted distance along the straight line from the higher charge's minimum (x = 0) to the lower's (x = 1). A charge's relaxation energy is its energy at the other's structure above its own minimum. Its phonon energy is from the cell's curvature along Q about that minimum, and its Huang–Rhys factor counts the phonons in its relaxation. A barrier on the curves is the least classical energy at which the two states meet, with the carrier at its band's edge. Tunnelling or a crossing off the line can make a real activation energy far lower, and a repulsive centre's field adds to it. Marcus's is (released − λ)²/4λ, for the mean relaxation energy λ, where the two are within twofold. A capture is inverted if it releases more than the final charge's relaxation energy. Light's energies are vertical ones, between the level and that band's edge. They're given where they lie in the gap and both charges keep the carrier on the defect, and don't show that it glows. A width is at half height, for a Gaussian. It takes one vibration along the line for all those in the cell, and so is narrower than they would give wherever soft and stiff ones both take part. A cross-section is for direct capture by many phonons alone, into one final structure, and is the coefficient over √(3kT/m), with the density-of-states mass. It leaves out capture through excited or hydrogen-like states, other vibrations, Auger capture and light, so a real one can be far larger. The carrier is taken to be in its band, though many oxides trap holes by themselves. A host's atom between the sites, with an empty site beside it, has sometimes just swung aside by about 1 Å, with its bonds whole. A small v is a vacancy.", "notes_with_values_in_HSE06_unless_they_name_another_method": ["In this host HSE06 traps a hole with no defect, about 0.35 eV from its band's edge. So a defect binds one only by as much as its level is deeper than that.", "Some of these results are doubtful; see the notes after them."], "band_gap_eV": {"HSE06": 5.62, "DD-r²SCAN": 6.33, "HISS": 6.49, "r²SCAN": 4.47}, "level_above_valence_band_eV": {"HSE06": 3.01, "DD-r²SCAN": 3.44, "HISS": 3.68, "r²SCAN": 2.25}, "distance_between_the_minima_u½Å": {"HSE06": 2.63, "DD-r²SCAN": 2.58, "HISS": 2.58, "r²SCAN": 2.53}, "longest_move_of_an_atom_Å": {"HSE06": 0.14, "DD-r²SCAN": 0.14, "HISS": 0.13, "r²SCAN": 0.13}, "part_of_each_relaxation_energy_from_ions_beyond_the_cell_eV": 0.29, "states": [{"charge": 1, "net_spin_μB": 1, "structure_in_HSE06": "One C lies 0.60 Å from a 3-fold site of O, with 1 O at 1.40 Å, 2 Zr at 2.21 to 2.23 Å and 2 Hf at 2.41 to 2.79 Å. Of the host's other atoms, these have drawn apart: Zr–O from 2.16 to 3.04 Å.", "relaxation_energy_eV": {"HSE06": 1.12, "DD-r²SCAN": 1.15, "HISS": 1.19, "r²SCAN": 1.06}, "phonon_energy_meV": {"HSE06": 33, "DD-r²SCAN": 34, "HISS": 35, "r²SCAN": 33}, "Huang_Rhys_factor": {"HSE06": 29.0, "DD-r²SCAN": 29.0, "HISS": 30.0, "r²SCAN": 27.0}}, {"charge": 0, "net_spin_μB": 0, "structure_in_HSE06": "One C lies 0.60 Å from a 3-fold site of O, with 1 O at 1.54 Å, 2 Zr at 2.17 to 2.18 Å and 2 Hf at 2.22 to 2.70 Å. Of the host's other atoms, these have drawn apart: Zr–O from 2.16 to 2.88 Å.", "relaxation_energy_eV": {"HSE06": 1.05, "DD-r²SCAN": 1.08, "HISS": 1.12, "r²SCAN": 0.99}, "phonon_energy_meV": {"HSE06": 31, "DD-r²SCAN": 32, "HISS": 33, "r²SCAN": 31}, "Huang_Rhys_factor": {"HSE06": 28.0, "DD-r²SCAN": 28.0, "HISS": 29.0, "r²SCAN": 26.0}}], "electron_capture": {"reaction": "C_O(+1) + e⁻ → C_O(0)", "centre": "attractive", "energy_released_eV": {"HSE06": 2.6, "DD-r²SCAN": 2.9, "HISS": 2.82, "r²SCAN": 2.21}, "Marcus's_barrier_eV": {"HSE06": 0.53, "DD-r²SCAN": 0.71, "HISS": 0.6, "r²SCAN": 0.34}, "emitted_light_eV": {"HSE06": 1.55, "DD-r²SCAN": 1.82, "HISS": 1.69, "r²SCAN": 1.22}, "its_width_at_0_K_eV": {"HSE06": 0.5, "DD-r²SCAN": 0.51, "HISS": 0.52, "r²SCAN": 0.49}, "absorbed_light_that_frees_the_carrier_eV": {"HSE06": 3.72, "DD-r²SCAN": 4.04, "HISS": 4.0, "r²SCAN": 3.27}, "doubts_on_the_cross_section": "With the coupling at C_O(+1) instead, HSE06 gives 3.4e-21 cm². An attractive centre often captures much faster through its hydrogen-like states.", "direct_multiphonon_cross_section_at_300_K_cm²": {"HSE06": 1.2e-19, "DD-r²SCAN": 1.7e-21, "HISS": 2.5e-20, "r²SCAN": 1.1e-17}, "its_range_among_the_hybrids_in_decades": 1.8, "in_HSE06": {"coupling_eV_per_u½Å": 0.032, "coupling_taken_at": "C_O(0)", "Sommerfeld_factor_at_300_K": 9.2, "coefficient_at_300_K_cm³_per_s": 1e-12, "cross_section_cm²": {"150 K": 2.8e-20, "450 K": 7e-19}, "its_activation_energy_near_300_K_eV": 0.09}}, "hole_capture": {"reaction": "C_O(0) + h⁺ → C_O(+1)", "centre": "neutral", "energy_released_eV": {"HSE06": 3.01, "DD-r²SCAN": 3.44, "HISS": 3.68, "r²SCAN": 2.25}, "Marcus's_barrier_eV": {"HSE06": 0.86, "DD-r²SCAN": 1.21, "HISS": 1.38, "r²SCAN": 0.37}, "emitted_light_eV": {"HSE06": 1.9, "DD-r²SCAN": 2.29, "HISS": 2.49, "r²SCAN": 1.19}, "its_width_at_0_K_eV": {"HSE06": 0.52, "DD-r²SCAN": 0.53, "HISS": 0.55, "r²SCAN": 0.51}, "absorbed_light_that_frees_the_carrier_eV": {"HSE06": 4.06, "DD-r²SCAN": 4.51, "HISS": 4.8, "r²SCAN": 3.24}, "doubts_on_the_cross_section": "With the coupling at C_O(0) instead, HSE06 gives 2e-24 cm².", "direct_multiphonon_cross_section_at_300_K_cm²": {"HSE06": 3e-23, "DD-r²SCAN": "under 1e-24", "HISS": "under 1e-24", "r²SCAN": 6.5e-19}, "in_HSE06": {"coupling_eV_per_u½Å": 0.0098, "coupling_taken_at": "C_O(+1)", "Sommerfeld_factor_at_300_K": 1.0, "coefficient_at_300_K_cm³_per_s": 2.2e-16, "cross_section_cm²": {"150 K": 1.6e-24, "450 K": 5.5e-22}, "its_activation_energy_near_300_K_eV": 0.16}}, "agreement_between_methods": {"the_level_lies": {"in the gap's upper half": "HSE06, DD-r²SCAN, HISS and r²SCAN"}, "the_lower_barrier_on_the_curves_is": {"the electron's": "HSE06, DD-r²SCAN and HISS", "the hole's": "r²SCAN"}, "the_electron's_capture_is": {"inverted": "HSE06, DD-r²SCAN, HISS and r²SCAN"}, "the_hole's_capture_is": {"inverted": "HSE06, DD-r²SCAN, HISS and r²SCAN"}, "range_of_λ_among_the_hybrids_as_percent_of_its_mean": 6}, "atoms_in_HSE06": {"orbital_that_takes_the_carrier": "By Löwdin's projections at x = 0.5 and one k-point, which can make like atoms differ, it has 49% on C1 (mostly p), 11% on Zr2 (mostly d), 11% on O1 (mostly p) and 10% on Hf1 (mostly d), and 1% on the half of the atoms that is furthest from the defect.", "bonds_and_near_distances_that_change_most_Å_from_+1_to_0": ["O5–Hf1 2.244 → 2.463", "Hf1–C1 2.406 → 2.223", "Zr3–O1 3.036 → 2.881", "C1–O1 1.404 → 1.544", "Hf2–C1 2.789 → 2.697", "O4–Zr2 2.208 → 2.283"], "columns": "atom | place at x = 0, in Å from the defect's middle | move to x = 1, in Å | moments at x = 0 and 1, in μB | Bader charges likewise", "nearest_atoms": ["C1 | 0.00 0.00 0.00 | -0.02 0.01 -0.06 | 0.47 0.00 | -0.55 -1.06", "O1 | 1.37 0.30 -0.03 | 0.12 0.04 0.02 | 0.14 0.00 | -1.26 -1.22", "Zr1 | 1.29 -1.55 0.88 | -0.04 0.06 -0.01 | 0.02 0.00 | 2.60 2.60", "Zr2 | -1.41 1.53 0.81 | 0.06 -0.06 0.00 | 0.11 0.00 | 2.65 2.61", "Hf1 | -1.00 -1.29 -1.76 | 0.09 0.08 0.07 | 0.11 0.00 | 2.73 2.67", "O2 | 0.25 2.59 -0.51 | 0.01 0.03 0.01 | 0.00 0.00 | -1.37 -1.37", "O3 | 0.66 -0.23 -2.58 | 0.03 0.02 -0.09 | 0.02 0.00 | -1.36 -1.36", "Hf2 | 1.50 1.48 -1.82 | -0.02 -0.04 0.04 | 0.02 0.00 | 2.77 2.76", "Zr3 | 4.02 1.48 0.89 | -0.03 -0.01 -0.01 | 0.00 0.00 | 2.72 2.72", "O4 | -2.63 2.83 2.11 | -0.01 0.00 0.01 | 0.00 0.00 | -1.39 -1.39"]}, "curves_in_HSE06": {"columns": "x | Q in u½Å | the cell's energy in eV above its own minimum, of C_O(+1) | of C_O(0). Brackets mark a point that the curve leaves out, as one charge's electrons are changing their state there or before it, and a dash one that wasn't obtained.", "points": ["-1.59 | -4.17 | 2.628 | 5.262", "-1.20 | -3.14 | 1.421 | 3.750", "-0.81 | -2.12 | 0.616 | 2.509", "-0.40 | -1.06 | 0.149 | 1.508", "0.00 | 0.00 | 0.000 | 0.764", "0.25 | 0.66 | 0.054 | 0.431", "0.50 | 1.31 | 0.213 | 0.192", "0.75 | 1.97 | 0.473 | 0.048", "1.00 | 2.63 | 0.831 | 0.000", "1.43 | 3.74 | 1.663 | 0.144", "1.86 | 4.90 | 2.815 | 0.609", "2.30 | 6.03 | (4.232) | 1.413", "2.74 | 7.19 | – | 2.616"]}, "host_crystal": {"primitive_cell_Å": ["0.0000 5.0511 0.0000", "-0.0077 0.0000 5.0781", "5.2654 0.0000 -0.0080"], "supercell_matrix": [[-2, 1, -1], [1, -2, -1], [-1, -2, 1]], "nearest_image_Å": 12.5, "means_over_directions_in_r²SCAN": {"optical_permittivity": 4.88, "static_permittivity": 23.6, "mean_longitudinal_optical_phonon_meV": 83}, "masses_of_one_band_and_valley_in_HSE06": {"electron": {"density_of_states": 1.8, "harmonic_mean": 1.8}, "hole": {"density_of_states": 2.5, "harmonic_mean": 1.7}}}, "notes_on_the_results": {"notes_with_values_in_HSE06_unless_they_name_another_method": ["This C_O(+1) lies 0.03 eV above the lowest that was found at that charge. The level between the two charges' lowest states is at 3.05 eV from the valence band's edge.", "C_O(+1) is never the lowest charge (a negative U), by at least 0.03 eV: +2 and -2 are equal at 3.04 eV from the valence band's edge.", "C_O(0) is never the lowest charge (a negative U), by at least 0.03 eV: +2 and -2 are equal at 3.04 eV from the valence band's edge.", "When the lowest C_O(+1) was given an electron, it relaxed to a state 0.24 eV above the lowest C_O(0)."]}, "run_times": ["HSE06 relaxation and search for lower electronic states in our DFT code, 4 runs (144 atoms): 28 to 34 s each on one H100.", "HSE06 in our DFT code: both charges' relaxations, the points of both curves, and the searches for lower electronic states (144 atoms): 288 s on one H100.", "HSE06 relaxation of the perfect supercell, and band edges in the primitive cell, in our DFT code (144 atoms): 24 s on one H200.", "HSE06 electron–phonon couplings with the band edges in our DFT code (144 atoms): 159 s on one H100.", "DD-r²SCAN in our DFT code: both charges' relaxations, the points of both curves, and the searches for lower electronic states (144 atoms): 302 s on one H100.", "DD-r²SCAN relaxation of the perfect supercell, and band edges in the primitive cell, in our DFT code (144 atoms): 24 s on one H200.", "HISS in our DFT code: both charges' relaxations, the points of both curves, and the searches for lower electronic states (144 atoms): 326 s on one H100.", "HISS relaxation of the perfect supercell, and band edges in the primitive cell, in our DFT code (144 atoms): 34 s on one H200.", "r²SCAN in our DFT code: both charges' relaxations, the points of both curves, and the searches for lower electronic states (144 atoms): 1,003 s on 32 vCPUs (AMD EPYC 9755).", "r²SCAN relaxation of the perfect supercell, and band edges in the primitive cell, in our DFT code (144 atoms): 17 s on 32 vCPUs (AMD EPYC)."]}